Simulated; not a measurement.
{"formula": "Mg17Ga12", "space_group": "I-43m", "property": "relaxed structure and formation energy", "method": {"name": "r²SCAN", "program": "dft", "known_error": "On alloys and other crystals with few anions or none in our tests, it missed measured formation enthalpies by 0.05 eV per atom and volumes by 1.5% on average. Its competing phases and elements may have used any of our builds. Put on one zero, their energies agreed within 0.13 meV per atom in nine of ten, but about one magnetic run in fifty ended in another state."}, "notes": ["A learned potential took the relaxation's first steps, and DFT finished it. No distortion of lower symmetry was looked for, except any that an order of spins or orbitals brings, so the crystal may be unstable against one.", "The hull is built from a list of measured and predicted phases of these elements, in the same method. Most of those were relaxed by a learned potential and then loosely by DFT, which in a few left the potential's cell as it was.", "The states at the Fermi level are averaged over about 0.1 eV.", "A label such as Mg1 counts that element's sites, in the structure's order.", "The formation energy is relative to hcp Mg and α-Ga.", "Our list of phases has no other structure of this formula, so none was compared."], "values": {"formation_energy_eV_per_atom": -0.111, "energy_above_hull_meV_per_atom": 52, "cohesive_energy_eV_per_atom": 2.29, "band_gap_eV": 0.0, "states_at_fermi_level_per_eV_per_atom": 0.32, "unenhanced_sommerfeld_coefficient_mJ_per_K2_per_mol_of_atoms": 0.75, "density_g_per_cm3": 3.72, "volume_Å3_per_atom": 19.26, "magnetic_order": "none", "dimensions_of_bonding": 3, "is_polar": false, "nearest_neighbours_Å": {"Ga–Ga": 2.65, "Mg–Ga": 2.82, "Mg–Mg": 3.05}, "neighbours": {"Mg1": "4 Mg at 3.05 Å and 12 Ga at 3.19 Å", "Mg2": "6 Ga at 3.04 Å and 7 Mg (4 at 3.05 and 3 at 3.46 Å)", "Mg3": "5 Ga (1 at 2.82, 2 at 2.89 and 2 at 3.15 Å) and 8 Mg at 3.05 to 3.46 Å", "Ga": "3 Ga (1 at 2.65 and 2 at 2.77 Å) and 8 Mg at 2.82 to 3.19 Å"}, "lowest_mixture_of_other_formulas": [{"formula": "Mg2Ga", "space_group": "P-62c", "share_of_atoms": 0.517, "formation_energy_eV_per_atom": -0.154, "structure_is_from": "the Materials Project"}, {"formula": "MgGa", "space_group": "Cmcm", "share_of_atoms": 0.483, "formation_energy_eV_per_atom": -0.173, "structure_is_by_analogy": true}], "energy_above_that_mixture_meV_per_atom": 52}, "structure": {"cell": {"a": 10.376}, "sites": [["Mg", "2a", 0, 0, 0], ["Mg", "8c", 0.1695, 0.1695, 0.1695], ["Mg", "24g", 0.1464, 0.1464, 0.4613], ["Ga", "24g", 0.0902, 0.0902, 0.7207]], "relaxed_in": "r²SCAN", "before_relaxation": {"source": "a guess, made by putting other elements into another crystal's structure, and relaxing or resizing it with learned potentials", "space_group": "I-43m", "cell": {"a": 10.391}, "sites": [["Mg", "2a", 0, 0, 0], ["Mg", "8c", 0.1706, 0.1706, 0.1706], ["Mg", "24g", 0.1457, 0.1457, 0.4621], ["Ga", "24g", 0.09, 0.09, 0.7218]]}}, "notes_on_the_results": {"notes": ["The relaxed crystal is itself among the listed phases, one built by analogy with a form of Mg₁₇Al₁₂.", "No moments survive from a start with parallel spins."]}, "run_times": {"relaxation_and_ground_state": ["The learned potential PET-MAD, first guess at the structure, which DFT may not use (29 atoms): 10 s on 4 vCPUs (AMD EPYC).", "r²SCAN single point, 2 runs (29 atoms): 27 s (4×4×4 k-mesh, light settings) and 70 s (3×3×3 k-mesh, spin-polarised) on 4 vCPUs (Intel Xeon).", "r²SCAN single point, 2 runs (29 atoms): 21 s (6×6×6 k-mesh) and 27 s (4×4×4 k-mesh, spin-polarised, light settings) on 16 vCPUs (Intel Xeon).", "r²SCAN relaxation (29 atoms, 5×5×5 k-mesh, 4 steps): 27 s on 16 vCPUs (Intel Xeon).", "r²SCAN single point with band energies (29 atoms, 5×5×5 k-mesh, bands at 29 k-points): 34 s on 16 vCPUs (Intel Xeon).", "Together these used 36 vCPU-minutes."]}}